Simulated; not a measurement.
{"formula": "MgGeAs2", "space_group": "I-42d", "property": "point defect", "of": {"defect": "O on As's site"}, "method": {"name": "r²SCAN supercell at one k-point, searched from several starting structures in PBEsol, corrected for its size, and set against HSE06's band edges, with the energies of the states that are stable or nearly so from a larger supercell of 96 atoms", "program": "VASP 6.6.1, with our DFT code for the band edges and the permittivity, and pydefect 0.10.1 for the correction", "known_error": "Twenty donors' levels were 0.15 eV from measured ones on average, but the seven deeper than 0.1 eV were 0.4 off and the worst 1.4; formation energies were 0.5 eV off for Schottky and Frenkel pairs, nearly all in halides, and a like calculation of neutral oxygen vacancies was 0.8 eV off; those tests had no larger supercell."}, "notes": ["Charges from +1 to −1 were calculated, in a supercell of 48 atoms whose images lie 10.9 Å apart. There, at one mean-value k-point, away from Γ, VASP relaxed nine defect structures with PBEsol, and then, with r²SCAN, the best at each charge that the defect held. A relaxation stops, often at its first step in the second functional, once it is predicted to gain under 4 meV more in the first or 8 meV in the second, and that gain is counted. One that runs out of steps may have up to 50 meV left. The size correction (after Kumagai and Oba) uses a static permittivity of 11.9 to 12.5 by axis.", "O₂ is taken as no richer than at 1000 K and 1 bar, and all else is at 0 K.", "The remaining notes are on the crystal's structure and ground state.", "The gap in r²SCAN is typically 20 to 30% too narrow, by our tests."], "caution": "Some of these results are doubtful; see the notes after them.", "values": {"host_band_gap_eV": 1.51, "stable_charges": [1, 0, -1], "transition_levels": [{"charges": "+1/0", "above_valence_band_eV": 0.02, "below_conduction_band_eV": 1.49}, {"charges": "0/-1", "above_valence_band_eV": 0.71, "below_conduction_band_eV": 0.8}], "formation_energy_with_fermi_level_at_valence_band_top_eV": {"+1": 2.73, "0": 2.75, "-1": 3.46}, "formation_energy_with_fermi_level_in_mid_gap_eV": 2.7, "growth_for_these_energies": {"favours_the_defect": "most", "chemical_potentials_from_elements_at_0_K_eV": {"O": -4.67, "As": -0.07}, "in_equilibrium_with": ["the phases into which the crystal would decompose, in its place", "solid GeAs from the Materials Project", "solid MgO from the Materials Project"]}, "unpaired_electrons": {"+1": 0, "0": 1, "-1": 0}, "capture_of_a_carrier": {"charge_before": 0, "captures": "electron", "zero_phonon_line_eV": 0.8, "relaxation_energy_eV": 0.53, "mean_phonon_energy_meV": 22, "huang_rhys_factor": 23.7, "classical_barrier_to_nonradiative_capture_eV": 0.04, "emission_peak_if_radiative_eV": null, "emission_width_at_300_K_eV": null}}, "structure": {"cell": {"a": 5.962, "c": 11.097}, "sites": [["Mg", "4a", 0, 0, 0], ["Ge", "4b", 0, 0, 0.5], ["As", "8d", 0.2752, 0.25, 0.125]], "relaxed_in": "r²SCAN", "starting_structure": "a calculated one from the Materials Project"}, "ground_state": {"method": "r²SCAN", "program": "our DFT code", "energy_above_hull_meV_per_atom": 8, "magnetic_order": "none"}, "notes_on_the_results": {"notes": ["Aligned by the mean electrostatic potential, HSE06's valence-band top lies 0.18 eV below r²SCAN's, and its conduction-band bottom 0.11 eV above r²SCAN's, whose gap is 1.21 eV with the supercell's settings. Unless it is said below, a deep level stays put while those edges move, so its depth changes by that edge's shift.", "With r²SCAN, VASP also relaxed the states that are stable or nearly so in a larger supercell, of 96 atoms whose images lie 13.8 Å apart, and corrected them likewise. That changed their energies by −0.10 eV at +1, +0.03 eV at 0, +0.07 eV at 0 with the hole trapped and −0.01 eV at −1. The results include those changes, while the structures, the relaxation that follows a capture and any other state's energy are the first cell's. Counting from the valence-band top, the first cell alone gave (0/−1) at 0.79 eV.", "At a charge of +1, it has 2 Ge at 2.13 to 2.23 Å and 2 Mg at 2.16 Å, where As had 2 Ge at 2.44 Å and 2 Mg at 2.62 Å. At a charge of 0, with one unpaired electron and 45% of the atoms' spin on one Ge, it has 1 Ge at 1.87 Å and 2 Mg at 2.00 Å, where As had 2 Ge at 2.44 Å and 2 Mg at 2.62 Å (of which 1 Ge is now 3.34 Å away), and lies 0.7 Å off the site. At a charge of −1, it has 1 Ge at 1.85 Å and 2 Mg at 1.99 Å, where As had 2 Ge at 2.44 Å and 2 Mg at 2.62 Å (of which 1 Ge is now 3.19 Å away), and lies 0.9 Å off the site, and one Mg atom has moved 0.7 Å towards the defect's site.", "These energies put the crystal 8 meV per atom above its competing phases of other formulas, which is within the functional's error, so it is taken as level with them, which narrows the chemical potentials' range or fixes them.", "At a charge of 0 the defect can capture an electron from the conduction-band bottom, which frees 0.80 eV. The atoms then move, by 4.2 amu^½ Å in mass-weighted distance, and give 0.53 eV to phonons, so the emission peaks at 0.27 eV. Of that relaxation, 0.05 eV is the correction for the cell's size, mostly for the ions' polarisation beyond it. The motion and its forces are only those within the cell. By the forces that set off that motion, the phonons' mean energy is 22 meV, and so the Huang–Rhys factor is 24. That makes the band 0.26 eV wide at half its height in the cold, and 0.40 eV at 300 K. The two states' parabolas cross 0.04 eV up, which is the classical barrier to capture without light. Any error in HSE06's gap passes into these energies. Stiff modes rule the phonons' mean energy, so the Huang–Rhys factor is a lower bound. By these energies so much of what the capture frees goes to phonons that it would hardly give light, so its peak and width are only for information. In our tests in GaN, this method's emission peaks were 0.15 to 0.9 eV too low.", "The level (+1/0) lies inside r²SCAN's own valence band, and would leave the gap if it moved with that edge to HSE06's. The level (+1/0) lies so near the valence-band top that the charge +1 may not be stable. Only the nearest neighbours are listed, so longer bonds may be left out."]}, "run_times": {"this_property": ["Our DFT code, r²SCAN single point (8 atoms, 75 k-points): 8 s on 4 vCPUs (AMD EPYC).", "Our DFT code, HSE06 single point with band energies (8 atoms, 75 k-points, bands at 5 k-points): 66 s on 16 vCPUs (AMD EPYC).", "Our DFT code, r²SCAN single point with band energies (8 atoms, 5×5×5 k-mesh, bands at 4 k-points): 11 s on 4 vCPUs (AMD EPYC).", "Our DFT code, r²SCAN DFPT Γ-point phonons, permittivity and Born charges with their ground state (8 atoms, 147 k-points, 8×8×8 k-mesh for the density and further k-points of its own for the field's response): 7.6 min on 4 vCPUs (Intel Xeon Platinum 8259CL).", "pydefect, finite-size charge corrections, 16 runs: 2 to 5 s each on 4 vCPUs (Intel Xeon), summing to 46 s.", "Its runs, timed or not, include those on the perfect crystal, and any on an element, but not those behind its hull of competing phases."]}}